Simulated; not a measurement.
{"series": "H at the N vacancy of GaN in a stack of Al₂O₃ on GaN(0001), by its depth at interface 1, the Ga face, (0001), of GaN under Al₂O₃", "what_changes": "its depth, and with it the local bonds and strain, which differ from site to site", "about": "These values are gathered from the members' own records, and the series may have further members that aren't given here. A pair of members is compared in the methods that have both. The methods disagree on it if two put it in opposite orders, each by more than any stated margin, and it's otherwise too close to tell if one is within that margin. Signs are counted likewise. A percentage is null where the mean size is within the margin. Agreement between methods doesn't show that they're right.", "quantities": [{"quantity": "the binding energy against the free atoms or radicals, in eV, with the Fermi level at mid-gap in GaN"}, {"quantity": "the energy that passivation takes up, in eV, with atoms exchanged with their elements and the Fermi level at mid-gap in GaN"}, {"quantity": "the level +4/+3 with the passivant, in eV over the valence edge of GaN", "methods_and_checks": ["Plane-wave PAW DFT, with waves that fade out about a cutoff of 510 eV and end at 561, the one k-point (¼, ¼, ¼) and 0.01 eV of Gaussian smearing. The meta-GGA r²SCAN and the screened hybrid HSE06 each relaxed all the atoms, at a fixed lattice. The learned potential PET-MAD proposed the forms. Each defect is in its lowest held charge, and a group such as OH is whole unless a note says otherwise. A layer's band edges are calculated apart, in the same functional on a k-mesh, and lined up by the potential at its inner atoms. They are the bulk material's, and lack a thin layer's confinement, though a monolayer's are those of the lone sheet. A crystal's have r²SCAN's shift from spin–orbit coupling, which nothing else has, and a glass's lie in the tails of its bands. Against 10 measured activation energies of H₂'s reaction with dangling bonds and of the H's loss, with zero-point terms, HSE06 was 0.35 eV off on average (16% of their size). That missed our marks, but beat predicting no change between like cases. The others' mean misses were: HISS 0.36 eV (17%), r²SCAN 0.39 eV (18%). At the Si and Ge of a channel, its barriers counted from H₂ in the gas were on average 0.33 eV too low (21%), and its energies to free an H atom 0.48 eV too high (18%). Some of the measured barriers count from H₂ dissolved in the oxide, which could move that first error by 0.1 eV (6%) either way. Those are all in Si, SiGe, SiC or SiO₂, and no other material's, passivant's or step's energy was checked. r²SCAN's anharmonic X–H stretches were on average 2.6% from 12 measured ones, some of them on free surfaces. That failed our check, as it did no better between like cases than predicting no change. Against 10 measured levels of dangling bonds at Si and SiC under SiO₂, HSE06 was 0.58 eV off on average (28% of the gap). That failed our check, as it did no better between like cases than predicting no change. On Si its +1/0 levels were on average 0.31 eV too low (28%), and its 0/−1 levels 0.13 eV too high (12%). On SiC those of a C adatom over a second-layer C, which may not be the measured centre, were 2.01 eV too high (62%). On the hollow site, which was tried afterwards, its +1/0 level was 0.43 eV too low (13%), and its 0/−1 level 0.92 eV too high (28%). Against 46 measured levels of main-group defects in bulk crystals, placed in the middle of such stacks' channels, HSE06 gave a value for 43, and was 0.13 eV off on average (7% of the gap). That missed our marks, but beat predicting no change between like cases. Against 24 measured levels of transition metals placed likewise, HSE06 was 0.18 eV off on average (13% of the gap). That passed our check. Against 9 measured levels in insulators, which are less surely assigned, HSE06 gave a value for 7, and was 0.54 eV off on average (8% of the insulator's calculated gap), mostly too low. That missed our marks, but beat predicting no change between like cases. Against 36 measured valence offsets at insulators, HSE06 was 0.73 eV off on average (36% of their size), mostly too low. That missed our marks, but beat predicting no change between like cases. HSE06's isotropic hyperfine couplings were a median of 22% from 9 measured ones. That missed our marks, but beat predicting no change between like cases. For Al₂O₃ on GaN(0001), the HSE06 barrier for holes from GaN into amorphous Al₂O₃, at its (0001) face, is 0.65 eV (60%) under the median of 5 laboratories' measurements, which span 1.4 eV. For Al₂O₃ on GaN(0001), the HSE06 barrier for holes from GaN into amorphous Al₂O₃, at its (000-1) face, is 0.56 eV (28%) under one laboratory's measurement. For Al₂O₃ on GaN(0001), the HSE06 barrier for electrons from GaN into amorphous Al₂O₃, at its (0001) face, is 0.40 eV (18%) under one laboratory's measurement. On Al₂O₃ on GaN(0001): The disorder of so small a cell leaves a built-in field of about 0.9 V/nm in the film, in HSE06, which shifts its levels with depth. The Al₂O₃ has partly ordered, following the crystal, with its O in five planes, so it is no true glass, though its band edges are taken as the glass's."], "members": [{"member": "at a depth of 1.5 Å (N124, which was bonded to four Ga)", "note": "In HSE06 these two charges are never the lowest together. In HSE06's charge +4 the passivant has left the vacancy's neighbours, and bonds only to O154. The stack's own O153 lies within 1.2 Å of the vacant site, so that charge's energies and levels aren't those of an open vacancy. In HSE06's charge +3 the passivant has left the vacancy's neighbours, and bonds only to O157. The stack's own O153 lies within 1.2 Å of the vacant site, so that charge's energies and levels aren't those of an open vacancy. In HSE06's charge +2 the passivant has left the vacancy's neighbours, and bonds only to O157. The stack's own O153 lies within 1.2 Å of the vacant site, so that charge's energies and levels aren't those of an open vacancy. This site's other passivants may count from the higher form, so their energies needn't compare with these. Bare: In HSE06's charge +3, +2 and +1 a neighbouring O has moved into the vacant site and left its own, which makes another defect. So a level between such a charge and another joins two different defects. Bare: In HSE06's charge +3, +2 and +1 the stack has rebonded well beyond the defect, and an atom over 5 Å away has moved by over 1 Å. Its energy and levels include that rearrangement. With the passivant: In HSE06 these atoms have left their sites in the clean stack, by up to 3.3 Å: in charge +4, O153 and O154; in charge +3 and +2, O153; in charge 0, −1 and −2, H286. The energies and levels of such a charge include that rearrangement. With the passivant: In charge +4 the atoms ended in different forms in HSE06 and r²SCAN, so part of their difference is one of structure. With the passivant: In HSE06's charge +4, +3 and +2 the stack has rebonded well beyond the defect, and an atom over 5 Å away has moved by over 1 Å. Its energy and levels include that rearrangement. "}, {"member": "at a depth of 4.1 Å (N93, which was bonded to four Ga)", "note": "In HSE06 these two charges are never the lowest together. In HSE06's charge +4 the passivant has left the vacancy's neighbours, and bonds only to N123. That charge's energies and levels are those of the open vacancy with the passivant beside it. In HSE06's charge +3 the passivant has left the vacancy's neighbours, and bonds only to N123. That charge's energies and levels are those of the open vacancy with the passivant beside it. In HSE06's charge +2 the passivant is beyond a covalent bond's length from every atom of the stack.", "HSE06": 0.2, "HISS": 0.62, "TASK": -0.35}]}, {"quantity": "the level +4/+2 with the passivant, in eV over the valence edge of GaN", "methods_and_checks": ["Plane-wave PAW DFT, with waves that fade out about a cutoff of 510 eV and end at 561, the one k-point (¼, ¼, ¼) and 0.01 eV of Gaussian smearing. The meta-GGA r²SCAN and the screened hybrid HSE06 each relaxed all the atoms, at a fixed lattice. The learned potential PET-MAD proposed the forms. Each defect is in its lowest held charge, and a group such as OH is whole unless a note says otherwise. A layer's band edges are calculated apart, in the same functional on a k-mesh, and lined up by the potential at its inner atoms. They are the bulk material's, and lack a thin layer's confinement, though a monolayer's are those of the lone sheet. A crystal's have r²SCAN's shift from spin–orbit coupling, which nothing else has, and a glass's lie in the tails of its bands. Against 10 measured activation energies of H₂'s reaction with dangling bonds and of the H's loss, with zero-point terms, HSE06 was 0.35 eV off on average (16% of their size). That missed our marks, but beat predicting no change between like cases. The others' mean misses were: HISS 0.36 eV (17%), r²SCAN 0.39 eV (18%). At the Si and Ge of a channel, its barriers counted from H₂ in the gas were on average 0.33 eV too low (21%), and its energies to free an H atom 0.48 eV too high (18%). Some of the measured barriers count from H₂ dissolved in the oxide, which could move that first error by 0.1 eV (6%) either way. Those are all in Si, SiGe, SiC or SiO₂, and no other material's, passivant's or step's energy was checked. r²SCAN's anharmonic X–H stretches were on average 2.6% from 12 measured ones, some of them on free surfaces. That failed our check, as it did no better between like cases than predicting no change. Against 10 measured levels of dangling bonds at Si and SiC under SiO₂, HSE06 was 0.58 eV off on average (28% of the gap). That failed our check, as it did no better between like cases than predicting no change. On Si its +1/0 levels were on average 0.31 eV too low (28%), and its 0/−1 levels 0.13 eV too high (12%). On SiC those of a C adatom over a second-layer C, which may not be the measured centre, were 2.01 eV too high (62%). On the hollow site, which was tried afterwards, its +1/0 level was 0.43 eV too low (13%), and its 0/−1 level 0.92 eV too high (28%). Against 46 measured levels of main-group defects in bulk crystals, placed in the middle of such stacks' channels, HSE06 gave a value for 43, and was 0.13 eV off on average (7% of the gap). That missed our marks, but beat predicting no change between like cases. Against 24 measured levels of transition metals placed likewise, HSE06 was 0.18 eV off on average (13% of the gap). That passed our check. Against 9 measured levels in insulators, which are less surely assigned, HSE06 gave a value for 7, and was 0.54 eV off on average (8% of the insulator's calculated gap), mostly too low. That missed our marks, but beat predicting no change between like cases. Against 36 measured valence offsets at insulators, HSE06 was 0.73 eV off on average (36% of their size), mostly too low. That missed our marks, but beat predicting no change between like cases. HSE06's isotropic hyperfine couplings were a median of 22% from 9 measured ones. That missed our marks, but beat predicting no change between like cases. For Al₂O₃ on GaN(0001), the HSE06 barrier for holes from GaN into amorphous Al₂O₃, at its (0001) face, is 0.65 eV (60%) under the median of 5 laboratories' measurements, which span 1.4 eV. For Al₂O₃ on GaN(0001), the HSE06 barrier for holes from GaN into amorphous Al₂O₃, at its (000-1) face, is 0.56 eV (28%) under one laboratory's measurement. For Al₂O₃ on GaN(0001), the HSE06 barrier for electrons from GaN into amorphous Al₂O₃, at its (0001) face, is 0.40 eV (18%) under one laboratory's measurement. On Al₂O₃ on GaN(0001): The disorder of so small a cell leaves a built-in field of about 0.9 V/nm in the film, in HSE06, which shifts its levels with depth. The Al₂O₃ has partly ordered, following the crystal, with its O in five planes, so it is no true glass, though its band edges are taken as the glass's."], "members": [{"member": "at a depth of 1.5 Å (N124, which was bonded to four Ga)", "note": "In HSE06's charge +4 the passivant has left the vacancy's neighbours, and bonds only to O154. The stack's own O153 lies within 1.2 Å of the vacant site, so that charge's energies and levels aren't those of an open vacancy. In HSE06's charge +3 the passivant has left the vacancy's neighbours, and bonds only to O157. The stack's own O153 lies within 1.2 Å of the vacant site, so that charge's energies and levels aren't those of an open vacancy. In HSE06's charge +2 the passivant has left the vacancy's neighbours, and bonds only to O157. The stack's own O153 lies within 1.2 Å of the vacant site, so that charge's energies and levels aren't those of an open vacancy. This site's other passivants may count from the higher form, so their energies needn't compare with these. Bare: In HSE06's charge +3, +2 and +1 a neighbouring O has moved into the vacant site and left its own, which makes another defect. So a level between such a charge and another joins two different defects. Bare: In HSE06's charge +3, +2 and +1 the stack has rebonded well beyond the defect, and an atom over 5 Å away has moved by over 1 Å. Its energy and levels include that rearrangement. With the passivant: In HSE06 these atoms have left their sites in the clean stack, by up to 3.3 Å: in charge +4, O153 and O154; in charge +3 and +2, O153; in charge 0, −1 and −2, H286. The energies and levels of such a charge include that rearrangement. With the passivant: In charge +4 the atoms ended in different forms in HSE06 and r²SCAN, so part of their difference is one of structure. With the passivant: In HSE06's charge +4, +3 and +2 the stack has rebonded well beyond the defect, and an atom over 5 Å away has moved by over 1 Å. Its energy and levels include that rearrangement. "}, {"member": "at a depth of 4.1 Å (N93, which was bonded to four Ga)", "note": "In HSE06's charge +4 the passivant has left the vacancy's neighbours, and bonds only to N123. That charge's energies and levels are those of the open vacancy with the passivant beside it. In HSE06's charge +3 the passivant has left the vacancy's neighbours, and bonds only to N123. That charge's energies and levels are those of the open vacancy with the passivant beside it. In HSE06's charge +2 the passivant is beyond a covalent bond's length from every atom of the stack.", "HSE06": -0.39, "HISS": -0.05, "TASK": -1.08}]}, {"quantity": "the level +3/+2 with the passivant, in eV over the valence edge of GaN", "methods_and_checks": ["Plane-wave PAW DFT, with waves that fade out about a cutoff of 510 eV and end at 561, the one k-point (¼, ¼, ¼) and 0.01 eV of Gaussian smearing. The meta-GGA r²SCAN and the screened hybrid HSE06 each relaxed all the atoms, at a fixed lattice. The learned potential PET-MAD proposed the forms. Each defect is in its lowest held charge, and a group such as OH is whole unless a note says otherwise. A layer's band edges are calculated apart, in the same functional on a k-mesh, and lined up by the potential at its inner atoms. They are the bulk material's, and lack a thin layer's confinement, though a monolayer's are those of the lone sheet. A crystal's have r²SCAN's shift from spin–orbit coupling, which nothing else has, and a glass's lie in the tails of its bands. Against 10 measured activation energies of H₂'s reaction with dangling bonds and of the H's loss, with zero-point terms, HSE06 was 0.35 eV off on average (16% of their size). That missed our marks, but beat predicting no change between like cases. The others' mean misses were: HISS 0.36 eV (17%), r²SCAN 0.39 eV (18%). At the Si and Ge of a channel, its barriers counted from H₂ in the gas were on average 0.33 eV too low (21%), and its energies to free an H atom 0.48 eV too high (18%). Some of the measured barriers count from H₂ dissolved in the oxide, which could move that first error by 0.1 eV (6%) either way. Those are all in Si, SiGe, SiC or SiO₂, and no other material's, passivant's or step's energy was checked. r²SCAN's anharmonic X–H stretches were on average 2.6% from 12 measured ones, some of them on free surfaces. That failed our check, as it did no better between like cases than predicting no change. Against 10 measured levels of dangling bonds at Si and SiC under SiO₂, HSE06 was 0.58 eV off on average (28% of the gap). That failed our check, as it did no better between like cases than predicting no change. On Si its +1/0 levels were on average 0.31 eV too low (28%), and its 0/−1 levels 0.13 eV too high (12%). On SiC those of a C adatom over a second-layer C, which may not be the measured centre, were 2.01 eV too high (62%). On the hollow site, which was tried afterwards, its +1/0 level was 0.43 eV too low (13%), and its 0/−1 level 0.92 eV too high (28%). Against 46 measured levels of main-group defects in bulk crystals, placed in the middle of such stacks' channels, HSE06 gave a value for 43, and was 0.13 eV off on average (7% of the gap). That missed our marks, but beat predicting no change between like cases. Against 24 measured levels of transition metals placed likewise, HSE06 was 0.18 eV off on average (13% of the gap). That passed our check. Against 9 measured levels in insulators, which are less surely assigned, HSE06 gave a value for 7, and was 0.54 eV off on average (8% of the insulator's calculated gap), mostly too low. That missed our marks, but beat predicting no change between like cases. Against 36 measured valence offsets at insulators, HSE06 was 0.73 eV off on average (36% of their size), mostly too low. That missed our marks, but beat predicting no change between like cases. HSE06's isotropic hyperfine couplings were a median of 22% from 9 measured ones. That missed our marks, but beat predicting no change between like cases. For Al₂O₃ on GaN(0001), the HSE06 barrier for holes from GaN into amorphous Al₂O₃, at its (0001) face, is 0.65 eV (60%) under the median of 5 laboratories' measurements, which span 1.4 eV. For Al₂O₃ on GaN(0001), the HSE06 barrier for holes from GaN into amorphous Al₂O₃, at its (000-1) face, is 0.56 eV (28%) under one laboratory's measurement. For Al₂O₃ on GaN(0001), the HSE06 barrier for electrons from GaN into amorphous Al₂O₃, at its (0001) face, is 0.40 eV (18%) under one laboratory's measurement. On Al₂O₃ on GaN(0001): The disorder of so small a cell leaves a built-in field of about 0.9 V/nm in the film, in HSE06, which shifts its levels with depth. The Al₂O₃ has partly ordered, following the crystal, with its O in five planes, so it is no true glass, though its band edges are taken as the glass's."], "members": [{"member": "at a depth of 1.5 Å (N124, which was bonded to four Ga)", "note": "In HSE06 these two charges are never the lowest together. In HSE06's charge +4 the passivant has left the vacancy's neighbours, and bonds only to O154. The stack's own O153 lies within 1.2 Å of the vacant site, so that charge's energies and levels aren't those of an open vacancy. In HSE06's charge +3 the passivant has left the vacancy's neighbours, and bonds only to O157. The stack's own O153 lies within 1.2 Å of the vacant site, so that charge's energies and levels aren't those of an open vacancy. In HSE06's charge +2 the passivant has left the vacancy's neighbours, and bonds only to O157. The stack's own O153 lies within 1.2 Å of the vacant site, so that charge's energies and levels aren't those of an open vacancy. This site's other passivants may count from the higher form, so their energies needn't compare with these. Bare: In HSE06's charge +3, +2 and +1 a neighbouring O has moved into the vacant site and left its own, which makes another defect. So a level between such a charge and another joins two different defects. Bare: In HSE06's charge +3, +2 and +1 the stack has rebonded well beyond the defect, and an atom over 5 Å away has moved by over 1 Å. Its energy and levels include that rearrangement. With the passivant: In HSE06 these atoms have left their sites in the clean stack, by up to 3.3 Å: in charge +4, O153 and O154; in charge +3 and +2, O153; in charge 0, −1 and −2, H286. The energies and levels of such a charge include that rearrangement. With the passivant: In charge +4 the atoms ended in different forms in HSE06 and r²SCAN, so part of their difference is one of structure. With the passivant: In HSE06's charge +4, +3 and +2 the stack has rebonded well beyond the defect, and an atom over 5 Å away has moved by over 1 Å. Its energy and levels include that rearrangement. ", "HSE06": 0.4}, {"member": "at a depth of 4.1 Å (N93, which was bonded to four Ga)", "note": "In HSE06 these two charges are never the lowest together. In HSE06's charge +4 the passivant has left the vacancy's neighbours, and bonds only to N123. That charge's energies and levels are those of the open vacancy with the passivant beside it. In HSE06's charge +3 the passivant has left the vacancy's neighbours, and bonds only to N123. That charge's energies and levels are those of the open vacancy with the passivant beside it. In HSE06's charge +2 the passivant is beyond a covalent bond's length from every atom of the stack.", "HSE06": -0.98, "HISS": -0.71, "TASK": -1.81}]}, {"quantity": "the level +2/+1 with the passivant, in eV over the valence edge of GaN", "methods_and_checks": ["Plane-wave PAW DFT, with waves that fade out about a cutoff of 510 eV and end at 561, the one k-point (¼, ¼, ¼) and 0.01 eV of Gaussian smearing. The meta-GGA r²SCAN and the screened hybrid HSE06 each relaxed all the atoms, at a fixed lattice. The learned potential PET-MAD proposed the forms. Each defect is in its lowest held charge, and a group such as OH is whole unless a note says otherwise. A layer's band edges are calculated apart, in the same functional on a k-mesh, and lined up by the potential at its inner atoms. They are the bulk material's, and lack a thin layer's confinement, though a monolayer's are those of the lone sheet. A crystal's have r²SCAN's shift from spin–orbit coupling, which nothing else has, and a glass's lie in the tails of its bands. Against 10 measured activation energies of H₂'s reaction with dangling bonds and of the H's loss, with zero-point terms, HSE06 was 0.35 eV off on average (16% of their size). That missed our marks, but beat predicting no change between like cases. The others' mean misses were: HISS 0.36 eV (17%), r²SCAN 0.39 eV (18%). At the Si and Ge of a channel, its barriers counted from H₂ in the gas were on average 0.33 eV too low (21%), and its energies to free an H atom 0.48 eV too high (18%). Some of the measured barriers count from H₂ dissolved in the oxide, which could move that first error by 0.1 eV (6%) either way. Those are all in Si, SiGe, SiC or SiO₂, and no other material's, passivant's or step's energy was checked. r²SCAN's anharmonic X–H stretches were on average 2.6% from 12 measured ones, some of them on free surfaces. That failed our check, as it did no better between like cases than predicting no change. Against 10 measured levels of dangling bonds at Si and SiC under SiO₂, HSE06 was 0.58 eV off on average (28% of the gap). That failed our check, as it did no better between like cases than predicting no change. On Si its +1/0 levels were on average 0.31 eV too low (28%), and its 0/−1 levels 0.13 eV too high (12%). On SiC those of a C adatom over a second-layer C, which may not be the measured centre, were 2.01 eV too high (62%). On the hollow site, which was tried afterwards, its +1/0 level was 0.43 eV too low (13%), and its 0/−1 level 0.92 eV too high (28%). Against 46 measured levels of main-group defects in bulk crystals, placed in the middle of such stacks' channels, HSE06 gave a value for 43, and was 0.13 eV off on average (7% of the gap). That missed our marks, but beat predicting no change between like cases. Against 24 measured levels of transition metals placed likewise, HSE06 was 0.18 eV off on average (13% of the gap). That passed our check. Against 9 measured levels in insulators, which are less surely assigned, HSE06 gave a value for 7, and was 0.54 eV off on average (8% of the insulator's calculated gap), mostly too low. That missed our marks, but beat predicting no change between like cases. Against 36 measured valence offsets at insulators, HSE06 was 0.73 eV off on average (36% of their size), mostly too low. That missed our marks, but beat predicting no change between like cases. HSE06's isotropic hyperfine couplings were a median of 22% from 9 measured ones. That missed our marks, but beat predicting no change between like cases. For Al₂O₃ on GaN(0001), the HSE06 barrier for holes from GaN into amorphous Al₂O₃, at its (0001) face, is 0.65 eV (60%) under the median of 5 laboratories' measurements, which span 1.4 eV. For Al₂O₃ on GaN(0001), the HSE06 barrier for holes from GaN into amorphous Al₂O₃, at its (000-1) face, is 0.56 eV (28%) under one laboratory's measurement. For Al₂O₃ on GaN(0001), the HSE06 barrier for electrons from GaN into amorphous Al₂O₃, at its (0001) face, is 0.40 eV (18%) under one laboratory's measurement. On Al₂O₃ on GaN(0001): The disorder of so small a cell leaves a built-in field of about 0.9 V/nm in the film, in HSE06, which shifts its levels with depth. The Al₂O₃ has partly ordered, following the crystal, with its O in five planes, so it is no true glass, though its band edges are taken as the glass's."], "members": [{"member": "at a depth of 1.5 Å (N124, which was bonded to four Ga)", "note": "In HSE06 these two charges are never the lowest together. In HSE06's charge +4 the passivant has left the vacancy's neighbours, and bonds only to O154. The stack's own O153 lies within 1.2 Å of the vacant site, so that charge's energies and levels aren't those of an open vacancy. In HSE06's charge +3 the passivant has left the vacancy's neighbours, and bonds only to O157. The stack's own O153 lies within 1.2 Å of the vacant site, so that charge's energies and levels aren't those of an open vacancy. In HSE06's charge +2 the passivant has left the vacancy's neighbours, and bonds only to O157. The stack's own O153 lies within 1.2 Å of the vacant site, so that charge's energies and levels aren't those of an open vacancy. This site's other passivants may count from the higher form, so their energies needn't compare with these. Bare: In HSE06's charge +3, +2 and +1 a neighbouring O has moved into the vacant site and left its own, which makes another defect. So a level between such a charge and another joins two different defects. Bare: In HSE06's charge +3, +2 and +1 the stack has rebonded well beyond the defect, and an atom over 5 Å away has moved by over 1 Å. Its energy and levels include that rearrangement. With the passivant: In HSE06 these atoms have left their sites in the clean stack, by up to 3.3 Å: in charge +4, O153 and O154; in charge +3 and +2, O153; in charge 0, −1 and −2, H286. The energies and levels of such a charge include that rearrangement. With the passivant: In charge +4 the atoms ended in different forms in HSE06 and r²SCAN, so part of their difference is one of structure. With the passivant: In HSE06's charge +4, +3 and +2 the stack has rebonded well beyond the defect, and an atom over 5 Å away has moved by over 1 Å. Its energy and levels include that rearrangement. "}, {"member": "at a depth of 4.1 Å (N93, which was bonded to four Ga)", "note": "In HSE06 these two charges are never the lowest together. In HSE06's charge +4 the passivant has left the vacancy's neighbours, and bonds only to N123. That charge's energies and levels are those of the open vacancy with the passivant beside it. In HSE06's charge +3 the passivant has left the vacancy's neighbours, and bonds only to N123. That charge's energies and levels are those of the open vacancy with the passivant beside it. In HSE06's charge +2 the passivant is beyond a covalent bond's length from every atom of the stack.", "HSE06": 2.4, "HISS": 2.89, "TASK": 2.01, "r²SCAN": 1.75}, {"member": "at a depth of 6.7 Å (N64, which was bonded to four Ga)", "note": "In HSE06 these two charges are never the lowest together. In HSE06's charge +2 the passivant is beyond a covalent bond's length from every atom of the stack.", "HSE06": 2.44, "HISS": 2.9, "TASK": 2.0, "r²SCAN": 1.78}]}, {"quantity": "the level +2/0 with the passivant, in eV over the valence edge of GaN", "methods_and_checks": ["Plane-wave PAW DFT, with waves that fade out about a cutoff of 510 eV and end at 561, the one k-point (¼, ¼, ¼) and 0.01 eV of Gaussian smearing. The meta-GGA r²SCAN and the screened hybrid HSE06 each relaxed all the atoms, at a fixed lattice. The learned potential PET-MAD proposed the forms. Each defect is in its lowest held charge, and a group such as OH is whole unless a note says otherwise. A layer's band edges are calculated apart, in the same functional on a k-mesh, and lined up by the potential at its inner atoms. They are the bulk material's, and lack a thin layer's confinement, though a monolayer's are those of the lone sheet. A crystal's have r²SCAN's shift from spin–orbit coupling, which nothing else has, and a glass's lie in the tails of its bands. Against 10 measured activation energies of H₂'s reaction with dangling bonds and of the H's loss, with zero-point terms, HSE06 was 0.35 eV off on average (16% of their size). That missed our marks, but beat predicting no change between like cases. The others' mean misses were: HISS 0.36 eV (17%), r²SCAN 0.39 eV (18%). At the Si and Ge of a channel, its barriers counted from H₂ in the gas were on average 0.33 eV too low (21%), and its energies to free an H atom 0.48 eV too high (18%). Some of the measured barriers count from H₂ dissolved in the oxide, which could move that first error by 0.1 eV (6%) either way. Those are all in Si, SiGe, SiC or SiO₂, and no other material's, passivant's or step's energy was checked. r²SCAN's anharmonic X–H stretches were on average 2.6% from 12 measured ones, some of them on free surfaces. That failed our check, as it did no better between like cases than predicting no change. Against 10 measured levels of dangling bonds at Si and SiC under SiO₂, HSE06 was 0.58 eV off on average (28% of the gap). That failed our check, as it did no better between like cases than predicting no change. On Si its +1/0 levels were on average 0.31 eV too low (28%), and its 0/−1 levels 0.13 eV too high (12%). On SiC those of a C adatom over a second-layer C, which may not be the measured centre, were 2.01 eV too high (62%). On the hollow site, which was tried afterwards, its +1/0 level was 0.43 eV too low (13%), and its 0/−1 level 0.92 eV too high (28%). Against 46 measured levels of main-group defects in bulk crystals, placed in the middle of such stacks' channels, HSE06 gave a value for 43, and was 0.13 eV off on average (7% of the gap). That missed our marks, but beat predicting no change between like cases. Against 24 measured levels of transition metals placed likewise, HSE06 was 0.18 eV off on average (13% of the gap). That passed our check. Against 9 measured levels in insulators, which are less surely assigned, HSE06 gave a value for 7, and was 0.54 eV off on average (8% of the insulator's calculated gap), mostly too low. That missed our marks, but beat predicting no change between like cases. Against 36 measured valence offsets at insulators, HSE06 was 0.73 eV off on average (36% of their size), mostly too low. That missed our marks, but beat predicting no change between like cases. HSE06's isotropic hyperfine couplings were a median of 22% from 9 measured ones. That missed our marks, but beat predicting no change between like cases. For Al₂O₃ on GaN(0001), the HSE06 barrier for holes from GaN into amorphous Al₂O₃, at its (0001) face, is 0.65 eV (60%) under the median of 5 laboratories' measurements, which span 1.4 eV. For Al₂O₃ on GaN(0001), the HSE06 barrier for holes from GaN into amorphous Al₂O₃, at its (000-1) face, is 0.56 eV (28%) under one laboratory's measurement. For Al₂O₃ on GaN(0001), the HSE06 barrier for electrons from GaN into amorphous Al₂O₃, at its (0001) face, is 0.40 eV (18%) under one laboratory's measurement. On Al₂O₃ on GaN(0001): The disorder of so small a cell leaves a built-in field of about 0.9 V/nm in the film, in HSE06, which shifts its levels with depth. The Al₂O₃ has partly ordered, following the crystal, with its O in five planes, so it is no true glass, though its band edges are taken as the glass's."], "members": [{"member": "at a depth of 1.5 Å (N124, which was bonded to four Ga)", "note": "In HSE06's charge +4 the passivant has left the vacancy's neighbours, and bonds only to O154. The stack's own O153 lies within 1.2 Å of the vacant site, so that charge's energies and levels aren't those of an open vacancy. In HSE06's charge +3 the passivant has left the vacancy's neighbours, and bonds only to O157. The stack's own O153 lies within 1.2 Å of the vacant site, so that charge's energies and levels aren't those of an open vacancy. In HSE06's charge +2 the passivant has left the vacancy's neighbours, and bonds only to O157. The stack's own O153 lies within 1.2 Å of the vacant site, so that charge's energies and levels aren't those of an open vacancy. This site's other passivants may count from the higher form, so their energies needn't compare with these. Bare: In HSE06's charge +3, +2 and +1 a neighbouring O has moved into the vacant site and left its own, which makes another defect. So a level between such a charge and another joins two different defects. Bare: In HSE06's charge +3, +2 and +1 the stack has rebonded well beyond the defect, and an atom over 5 Å away has moved by over 1 Å. Its energy and levels include that rearrangement. With the passivant: In HSE06 these atoms have left their sites in the clean stack, by up to 3.3 Å: in charge +4, O153 and O154; in charge +3 and +2, O153; in charge 0, −1 and −2, H286. The energies and levels of such a charge include that rearrangement. With the passivant: In charge +4 the atoms ended in different forms in HSE06 and r²SCAN, so part of their difference is one of structure. With the passivant: In HSE06's charge +4, +3 and +2 the stack has rebonded well beyond the defect, and an atom over 5 Å away has moved by over 1 Å. Its energy and levels include that rearrangement. "}, {"member": "at a depth of 4.1 Å (N93, which was bonded to four Ga)", "note": "In HSE06's charge +4 the passivant has left the vacancy's neighbours, and bonds only to N123. That charge's energies and levels are those of the open vacancy with the passivant beside it. In HSE06's charge +3 the passivant has left the vacancy's neighbours, and bonds only to N123. That charge's energies and levels are those of the open vacancy with the passivant beside it. In HSE06's charge +2 the passivant is beyond a covalent bond's length from every atom of the stack.", "HSE06": 2.19, "HISS": 2.67, "TASK": 1.73, "r²SCAN": 1.58}, {"member": "at a depth of 6.7 Å (N64, which was bonded to four Ga)", "note": "In HSE06's charge +2 the passivant is beyond a covalent bond's length from every atom of the stack.", "HSE06": 2.2, "HISS": 2.65, "TASK": 1.74, "r²SCAN": 1.59}]}, {"quantity": "the level +1/0 with the passivant, in eV over the valence edge of GaN", "methods_and_checks": ["Plane-wave PAW DFT, with waves that fade out about a cutoff of 510 eV and end at 561, the one k-point (¼, ¼, ¼) and 0.01 eV of Gaussian smearing. The meta-GGA r²SCAN and the screened hybrid HSE06 each relaxed all the atoms, at a fixed lattice. The learned potential PET-MAD proposed the forms. Each defect is in its lowest held charge, and a group such as OH is whole unless a note says otherwise. A layer's band edges are calculated apart, in the same functional on a k-mesh, and lined up by the potential at its inner atoms. They are the bulk material's, and lack a thin layer's confinement, though a monolayer's are those of the lone sheet. A crystal's have r²SCAN's shift from spin–orbit coupling, which nothing else has, and a glass's lie in the tails of its bands. Against 10 measured activation energies of H₂'s reaction with dangling bonds and of the H's loss, with zero-point terms, HSE06 was 0.35 eV off on average (16% of their size). That missed our marks, but beat predicting no change between like cases. The others' mean misses were: HISS 0.36 eV (17%), r²SCAN 0.39 eV (18%). At the Si and Ge of a channel, its barriers counted from H₂ in the gas were on average 0.33 eV too low (21%), and its energies to free an H atom 0.48 eV too high (18%). Some of the measured barriers count from H₂ dissolved in the oxide, which could move that first error by 0.1 eV (6%) either way. Those are all in Si, SiGe, SiC or SiO₂, and no other material's, passivant's or step's energy was checked. r²SCAN's anharmonic X–H stretches were on average 2.6% from 12 measured ones, some of them on free surfaces. That failed our check, as it did no better between like cases than predicting no change. Against 10 measured levels of dangling bonds at Si and SiC under SiO₂, HSE06 was 0.58 eV off on average (28% of the gap). That failed our check, as it did no better between like cases than predicting no change. On Si its +1/0 levels were on average 0.31 eV too low (28%), and its 0/−1 levels 0.13 eV too high (12%). On SiC those of a C adatom over a second-layer C, which may not be the measured centre, were 2.01 eV too high (62%). On the hollow site, which was tried afterwards, its +1/0 level was 0.43 eV too low (13%), and its 0/−1 level 0.92 eV too high (28%). Against 46 measured levels of main-group defects in bulk crystals, placed in the middle of such stacks' channels, HSE06 gave a value for 43, and was 0.13 eV off on average (7% of the gap). That missed our marks, but beat predicting no change between like cases. Against 24 measured levels of transition metals placed likewise, HSE06 was 0.18 eV off on average (13% of the gap). That passed our check. Against 9 measured levels in insulators, which are less surely assigned, HSE06 gave a value for 7, and was 0.54 eV off on average (8% of the insulator's calculated gap), mostly too low. That missed our marks, but beat predicting no change between like cases. Against 36 measured valence offsets at insulators, HSE06 was 0.73 eV off on average (36% of their size), mostly too low. That missed our marks, but beat predicting no change between like cases. HSE06's isotropic hyperfine couplings were a median of 22% from 9 measured ones. That missed our marks, but beat predicting no change between like cases. For Al₂O₃ on GaN(0001), the HSE06 barrier for holes from GaN into amorphous Al₂O₃, at its (0001) face, is 0.65 eV (60%) under the median of 5 laboratories' measurements, which span 1.4 eV. For Al₂O₃ on GaN(0001), the HSE06 barrier for holes from GaN into amorphous Al₂O₃, at its (000-1) face, is 0.56 eV (28%) under one laboratory's measurement. For Al₂O₃ on GaN(0001), the HSE06 barrier for electrons from GaN into amorphous Al₂O₃, at its (0001) face, is 0.40 eV (18%) under one laboratory's measurement. On Al₂O₃ on GaN(0001): The disorder of so small a cell leaves a built-in field of about 0.9 V/nm in the film, in HSE06, which shifts its levels with depth. The Al₂O₃ has partly ordered, following the crystal, with its O in five planes, so it is no true glass, though its band edges are taken as the glass's."], "members": [{"member": "at a depth of 1.5 Å (N124, which was bonded to four Ga)", "note": "In HSE06 these two charges are never the lowest together. In HSE06's charge +4 the passivant has left the vacancy's neighbours, and bonds only to O154. The stack's own O153 lies within 1.2 Å of the vacant site, so that charge's energies and levels aren't those of an open vacancy. In HSE06's charge +3 the passivant has left the vacancy's neighbours, and bonds only to O157. The stack's own O153 lies within 1.2 Å of the vacant site, so that charge's energies and levels aren't those of an open vacancy. In HSE06's charge +2 the passivant has left the vacancy's neighbours, and bonds only to O157. The stack's own O153 lies within 1.2 Å of the vacant site, so that charge's energies and levels aren't those of an open vacancy. This site's other passivants may count from the higher form, so their energies needn't compare with these. Bare: In HSE06's charge +3, +2 and +1 a neighbouring O has moved into the vacant site and left its own, which makes another defect. So a level between such a charge and another joins two different defects. Bare: In HSE06's charge +3, +2 and +1 the stack has rebonded well beyond the defect, and an atom over 5 Å away has moved by over 1 Å. Its energy and levels include that rearrangement. With the passivant: In HSE06 these atoms have left their sites in the clean stack, by up to 3.3 Å: in charge +4, O153 and O154; in charge +3 and +2, O153; in charge 0, −1 and −2, H286. The energies and levels of such a charge include that rearrangement. With the passivant: In charge +4 the atoms ended in different forms in HSE06 and r²SCAN, so part of their difference is one of structure. With the passivant: In HSE06's charge +4, +3 and +2 the stack has rebonded well beyond the defect, and an atom over 5 Å away has moved by over 1 Å. Its energy and levels include that rearrangement. ", "HSE06": 1.65, "HISS": 2.11, "TASK": 1.18, "r²SCAN": 1.1}, {"member": "at a depth of 4.1 Å (N93, which was bonded to four Ga)", "note": "In HSE06 these two charges are never the lowest together. In HSE06's charge +4 the passivant has left the vacancy's neighbours, and bonds only to N123. That charge's energies and levels are those of the open vacancy with the passivant beside it. In HSE06's charge +3 the passivant has left the vacancy's neighbours, and bonds only to N123. That charge's energies and levels are those of the open vacancy with the passivant beside it. In HSE06's charge +2 the passivant is beyond a covalent bond's length from every atom of the stack.", "HSE06": 1.98, "HISS": 2.45, "TASK": 1.45, "r²SCAN": 1.41}, {"member": "at a depth of 6.7 Å (N64, which was bonded to four Ga)", "note": "In HSE06 these two charges are never the lowest together. In HSE06's charge +2 the passivant is beyond a covalent bond's length from every atom of the stack.", "HSE06": 1.97, "HISS": 2.41, "TASK": 1.47, "r²SCAN": 1.4}], "agreement": {"margin": 0.05, "HISS against HSE06": {"on_each_member's_sign": {"agree": 3, "disagree": 0}, "on_each_pair's_order": {"agree": 2, "disagree": 0, "too_close_to_tell": 1}, "mean_difference": 0.457, "mean_absolute_difference_as_percent_of_the_mean_size": 24.5, "mean_absolute_difference_in_changes_between_members_as_percent_of_their_mean_size": 9.1}, "TASK against HSE06": {"on_each_member's_sign": {"agree": 3, "disagree": 0}, "on_each_pair's_order": {"agree": 2, "disagree": 0, "too_close_to_tell": 1}, "mean_difference": -0.5, "mean_absolute_difference_as_percent_of_the_mean_size": 26.8, "mean_absolute_difference_in_changes_between_members_as_percent_of_their_mean_size": 18.2}, "r²SCAN against HSE06": {"on_each_member's_sign": {"agree": 3, "disagree": 0}, "on_each_pair's_order": {"agree": 2, "disagree": 0, "too_close_to_tell": 1}, "mean_difference": -0.563, "mean_absolute_difference_as_percent_of_the_mean_size": 30.2, "mean_absolute_difference_in_changes_between_members_as_percent_of_their_mean_size": 6.1}}}]}